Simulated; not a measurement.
{"formula": "NaGe2N3", "space_group": "Cmc2_1", "property": "phonon spectrum", "method": {"name": "harmonic phonons by finite displacements in r²SCAN", "program": "The DFT code for the forces and phonopy 4.13 for the interpolation, with our own scripts for the force constants and sums", "known_error": "In our tests of r²SCAN on insulators without moments, the highest optical frequency at Γ, without any longitudinal shift, was typically 1.3% from the measured one (91 crystals) and the entropy at 298 K 1.2% (62), with nine in ten within about 6 and 4%, but one soft polar mode was 30% too low."}, "notes": ["The force constants are from frozen waves at 6 distinct wavevectors, on a superlattice that is at least 10 Å across.", "The LO–TO splitting is from Born charges and ε∞ found by perturbation theory with r²SCAN.", "The optical frequencies at Γ are without the shift of the longitudinal modes.", "The sums over the modes are given whether or not the crystal survives to each temperature, and leave out anharmonicity and thermal expansion.", "An instability between the calculated wavevectors could be missed, as could a weak one to a uniform strain.", "The Debye temperature is that of a Debye spectrum with the same mean frequency, and can lie far from the usual one, which rests on the sound waves.", "The dispersion's lines are in the reciprocal axes of the conventional cell, and run from Γ up to the wave that doubles the primitive cell. A point with * is interpolated, which is least sure for the lowest branches, and can make a real mode imaginary. At ζ = 0 the longitudinal modes have their shift for that direction.", "Wavevectors q are in the reciprocal axes of the conventional cell.", "The remaining notes are on the crystal's structure and ground state.", "The gap in r²SCAN is typically 20 to 30% too narrow, by our tests."], "values": {"has_imaginary_modes": false, "highest_frequency_cm-1": 996, "optical_frequencies_at_gamma_cm-1": [156, 163, 188, 206, 212, 217, 228, 242, 245, 246, 259, 269, 298, 307, 316, 340, 343, 359, 382, 390, 400, 511, 523, 668, 703, 710, 731, 749, 789, 794, 796, 922, 923], "highest_longitudinal_frequency_at_gamma_cm-1": 996, "frequencies_at_zone_boundary_cm-1": {"q = (1, 0, 0)": [66, 96, 150, 155, 166, 192, 195, 205, 206, 227, 237, 239, 242, 250, 283, 302, 306, 315, 323, 339, 341, 374, 406, 439, 504, 543, 665, 704, 740, 744, 747, 786, 822, 831, 914, 993], "q = (1/2, 1/2, 0)": [108, 115, 132, 148, 163, 175, 196, 200, 203, 219, 226, 235, 249, 252, 286, 299, 319, 325, 331, 343, 349, 357, 416, 418, 524, 535, 683, 695, 750, 753, 784, 787, 796, 819, 931, 948], "q = (0, 0, 1/2)": [112, 112, 121, 121, 134, 134, 175, 175, 232, 232, 235, 235, 245, 245, 290, 290, 332, 332, 347, 347, 386, 386, 399, 399, 522, 522, 703, 703, 725, 725, 788, 788, 812, 812, 920, 920], "q = (1/2, 1/2, 1/2)": [125, 125, 148, 148, 169, 169, 187, 187, 198, 198, 204, 204, 281, 281, 293, 293, 302, 302, 334, 334, 382, 382, 418, 418, 533, 533, 717, 717, 720, 720, 775, 775, 823, 823, 930, 930], "q = (1, 0, 1/2)": [147, 147, 149, 149, 172, 172, 187, 187, 199, 199, 199, 199, 265, 265, 290, 290, 306, 306, 348, 348, 358, 358, 444, 444, 528, 528, 710, 710, 713, 713, 766, 766, 829, 829, 943, 943]}, "dispersion_cm-1": {"(ζ, 0, 0)": {"ζ = 0": [0, 0, 0, 156, 163, 188, 206, 212, 217, 232, 242, 246, 247, 259, 269, 298, 307, 316, 340, 343, 359, 382, 400, 440, 511, 523, 668, 710, 731, 746, 749, 789, 796, 828, 923, 996], "ζ = 1/2*": [60, 62, 129, 158, 163, 183, 186, 199, 207, 209, 238, 242, 244, 273, 292, 298, 303, 313, 332, 341, 351, 381, 402, 439, 508, 534, 666, 707, 736, 744, 750, 788, 807, 830, 919, 994], "ζ = 1": [66, 96, 150, 155, 166, 192, 195, 205, 206, 227, 237, 239, 242, 250, 283, 302, 306, 315, 323, 339, 341, 374, 406, 439, 504, 543, 665, 704, 740, 744, 747, 786, 822, 831, 914, 993]}, "(0, ζ, 0)": {"ζ = 0": [0, 0, 0, 156, 163, 188, 206, 212, 217, 228, 242, 245, 246, 259, 269, 298, 316, 326, 340, 346, 359, 382, 390, 408, 523, 536, 668, 703, 731, 749, 789, 794, 794, 845, 922, 923], "ζ = 1/2*": [98, 123, 130, 158, 166, 168, 178, 197, 213, 219, 227, 245, 254, 263, 281, 290, 321, 329, 330, 335, 353, 365, 394, 427, 519, 543, 683, 695, 744, 765, 780, 786, 790, 835, 916, 952], "ζ = 1": [66, 96, 150, 155, 166, 192, 195, 205, 206, 227, 237, 239, 242, 250, 283, 302, 306, 315, 323, 339, 341, 374, 406, 439, 504, 543, 665, 704, 740, 744, 747, 786, 822, 831, 914, 993]}, "(0, 0, ζ)": {"ζ = 0": [0, 0, 0, 156, 163, 191, 206, 212, 217, 228, 243, 245, 246, 259, 269, 298, 307, 340, 341, 343, 379, 382, 390, 400, 511, 528, 703, 710, 731, 737, 789, 794, 796, 826, 922, 923], "ζ = 1/4*": [61, 70, 120, 148, 148, 166, 169, 199, 204, 224, 227, 245, 253, 272, 276, 306, 323, 332, 338, 352, 381, 391, 392, 392, 515, 526, 700, 715, 719, 734, 788, 791, 800, 822, 921, 922], "ζ = 1/2": [112, 112, 121, 121, 134, 134, 175, 175, 232, 232, 235, 235, 245, 245, 290, 290, 332, 332, 347, 347, 386, 386, 399, 399, 522, 522, 703, 703, 725, 725, 788, 788, 812, 812, 920, 920]}}, "density_of_states": {"bin_width_cm-1": 50, "percent_of_modes": [0, 2, 8, 14, 12, 8, 13, 6, 5, 0, 6, 0, 0, 2, 9, 6, 5, 0, 4, 1]}, "mean_frequency_cm-1": 418, "mean_frequency_by_element_cm-1": {"Na": 213, "Ge": 282, "N": 577}, "debye_temperature_of_the_mean_frequency_K": 802, "widest_gap_cm-1": 120, "branch_groups": [{"branches": 24, "range_cm-1": [0, 445], "kinetic_energy_percent": {"Ge": 45, "N": 30, "Na": 25}}, {"branches": 2, "range_cm-1": [504, 545], "kinetic_energy_percent": {"N": 76, "Ge": 23}}, {"branches": 8, "range_cm-1": [665, 845], "kinetic_energy_percent": {"N": 93}}, {"branches": 2, "range_cm-1": [914, 996], "kinetic_energy_percent": {"N": 94}}], "zero_point_energy_meV_per_atom": 77.7, "vibrational_free_energy_meV_per_atom": {"50 K": 78, "100 K": 77, "200 K": 69, "298 K": 55, "600 K": -22, "1000 K": -177}, "vibrational_entropy_J_per_K_mol_atoms": {"50 K": 0.6, "100 K": 3.5, "200 K": 10.6, "298 K": 16.9, "600 K": 31.2, "1000 K": 43.1}, "isochoric_heat_capacity_J_per_K_mol_atoms": {"50 K": 1.8, "100 K": 6.9, "200 K": 13.8, "298 K": 17.7, "600 K": 22.4, "1000 K": 24.0}, "isochoric_specific_heat_at_298_K_J_per_g_K": 0.506, "mean_on_site_force_constant_N_per_m": {"Na": 67, "Ge": 455, "N": 325}, "rms_displacement_along_one_axis_at_298_K_Å": {"Na": 0.099, "Ge": 0.056, "N": 0.074}, "rms_displacement_along_one_axis_at_0_K_Å": {"Na": 0.061, "Ge": 0.033, "N": 0.053}, "rms_displacement_by_axis_at_298_K_Å": {"Na": {"a": 0.097, "b": 0.094, "c": 0.104}, "Ge": {"a": 0.057, "b": 0.056, "c": 0.055}, "N": {"a": 0.074, "b": 0.072, "c": 0.075}}}, "structure": {"cell": {"a": 9.873, "b": 5.778, "c": 5.124}, "sites": [["Na", "4a", 0, 0.1623, 0], ["Ge", "8b", 0.1681, 0.3434, 0.4676], ["N", "4a", 0, 0.243, 0.5371], ["N", "8b", 0.2091, 0.3679, 0.1125]], "relaxed_in": "r²SCAN", "starting_structure": "a calculated one from the Materials Project"}, "ground_state": {"method": "r²SCAN", "program": "dft", "energy_above_hull_meV_per_atom": 0, "magnetic_order": "none"}, "notes_on_the_results": {"notes": ["The zone's boundary is listed only where a wave doubles the cell. The softest mode there has 62% of its kinetic energy on Ge, 25% on N and 13% on Na. N moves furthest."]}, "run_times": {"this_property": ["r²SCAN single point, 21 runs (12 atoms, 128 k-points): 17 to 21 s each on 4 vCPUs (AMD EPYC), summing to 7.1 min.", "r²SCAN single point, 66 runs (24 atoms, 64 k-points): 10 to 15 s each on 16 vCPUs (AMD EPYC), summing to 13 min.", "r²SCAN DFPT permittivity and Born charges with their ground state (12 atoms, 72 k-points, further k-points of its own for the field's response): 17 s on 4 vCPUs (Intel Xeon 6975P-C).", "phonopy, phonon spectrum and thermal properties from given force constants (12 atoms): 3 s on 4 vCPUs (AMD EPYC).", "phonopy, phonon density of states from given force constants (12 atoms): 4 s on 4 vCPUs (Intel Xeon).", "phonopy, phonon dispersion from given force constants (12 atoms): 2 s on 4 vCPUs (Intel Xeon).", "Together these used 4.1 vCPU-hours."]}}